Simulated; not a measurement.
{"formula": "SrIn2O4", "space_group": "Fd-3m", "property": "lattice thermal conductivity", "of": {"temperature_K": 600}, "method": {"name": "the phonons' Boltzmann equation with three-phonon, four-phonon and isotope scattering, and wave-like tunnelling between branches, on forces from r²SCAN", "program": "The DFT code, phono3py 4.13 and FourPhonon 1.3, with our own scripts for the force constants", "known_error": "In our test of r²SCAN near 300 K on 7 crystals with such strongly damped phonons, it was typically a factor of 1.4 from the measured value, and mostly too low."}, "notes": ["The crystal is taken as perfectly ordered, and any mixing of its elements on one kind of site, as in a solid solution, would usually lower the conductivity, and greatly if their masses differ widely.", "The conductivity is a mean over directions, for the perfect lattice as it is at 0 K, whether or not that survives to this temperature.", "The force constants were fitted to the forces in 44 randomly displaced supercells, with Born charges found by perturbation theory with r²SCAN.", "The strongest bonds set the cubic forces' share, which says little of a loosely held atom.", "The carriers' medians are weighted by the heat that each mode carries, and that of the free path needn't be the product of the other two. These medians follow whichever modes still carry the heat, so more scattering can raise them.", "Branches are counted from the lowest at each wavevector.", "The phonons' mesh has 729 wavevectors, and a listed mode's share of the heat is that of all its equivalent wavevectors together. The modes nearest Γ also stand for the longer waves that the mesh misses, so their shares, and those of the lowest frequencies, depend on the mesh.", "Tunnelling between branches is in the conductivity, and is left out of the shares of the heat and of the medians.", "Wavevectors q are in the reciprocal axes of the conventional cell.", "The remaining notes are on the crystal's structure and ground state.", "The gap of an oxide of Zn, Cd, In or tetravalent Sn in r²SCAN is often half the real one."], "caution": "Some of these results are doubtful; see the notes after them.", "values": {"conductivity_W_per_m_K": 4.7, "isotopically_pure_conductivity_W_per_m_K": 4.7, "conductivity_in_100_nm_grains_W_per_m_K": 3.3, "frequency_below_which_heat_is_carried_in_100_nm_grains_cm-1": {"50%": 62, "90%": 191}, "percent_of_heat_by_the_lowest_three_branches_in_100_nm_grains": 68, "lattice_thermal_diffusivity_mm2_per_s": 1.8, "isochoric_heat_capacity_MJ_per_m3_K": 2.59, "heat_carriers": {"median_free_path_nm": 37, "median_speed_km_per_s": 2.8, "median_lifetime_ps": 9.8, "percent_of_heat_capacity_that_carries_half_the_heat": 0.74}, "frequency_below_which_heat_is_carried_cm-1": {"50%": 47, "90%": 160}, "percent_of_heat_by_frequency_cm-1": {"0 to 25": 15, "25 to 50": 36, "50 to 75": 23, "75 to 100": 7, "100 to 125": 5, "125 to 150": 4, "150 to 175": 4, "175 to 200": 2, "200 to 225": 2, "over 225": 4}, "percent_of_heat_by_branch": {"1": 22, "2": 30, "3": 26, "4": 1, "5": 3, "6": 2, "7 to 42": 16}, "modes_that_carry_the_most_heat": [{"branch": 3, "at": "q = (1/9, 1/9, 1/9)", "equivalent_wavevectors": 8, "frequency_cm-1": 39, "speed_km_per_s": 5.7, "lifetime_ps": 35, "percent_of_heat": 10.8}, {"branch": 3, "at": "q = (2/9, 0, 0)", "equivalent_wavevectors": 6, "frequency_cm-1": 39, "speed_km_per_s": 5.0, "lifetime_ps": 27, "percent_of_heat": 4.5}, {"branch": 3, "at": "q = (2/9, 2/9, 0)", "equivalent_wavevectors": 12, "frequency_cm-1": 60, "speed_km_per_s": 5.0, "lifetime_ps": 14, "percent_of_heat": 3.9}, {"branch": 3, "at": "q = (1/3, 1/9, 1/9)", "equivalent_wavevectors": 24, "frequency_cm-1": 68, "speed_km_per_s": 4.9, "lifetime_ps": 7.8, "percent_of_heat": 3.8}, {"branch": 1, "at": "q = (2/9, 0, 0)", "equivalent_wavevectors": 6, "frequency_cm-1": 23, "speed_km_per_s": 2.9, "lifetime_ps": 62, "percent_of_heat": 3.4}, {"branch": 2, "at": "q = (2/9, 0, 0)", "equivalent_wavevectors": 6, "frequency_cm-1": 23, "speed_km_per_s": 2.9, "lifetime_ps": 62, "percent_of_heat": 3.4}, {"branch": 1, "at": "q = (1/9, 1/9, 1/9)", "equivalent_wavevectors": 8, "frequency_cm-1": 14, "speed_km_per_s": 2.1, "lifetime_ps": 85, "percent_of_heat": 3.4}, {"branch": 2, "at": "q = (1/9, 1/9, 1/9)", "equivalent_wavevectors": 8, "frequency_cm-1": 14, "speed_km_per_s": 2.1, "lifetime_ps": 85, "percent_of_heat": 3.4}], "heat_capacity_weighted_anharmonic_linewidth_percent_of_frequency": 4.8, "cubic_forces_at_classical_thermal_displacements_percent_of_harmonic": 24, "four_phonon_percent_of_heat_carrying_phonons_scattering": 8, "tunnelling_percent_of_conductivity": 14}, "structure": {"origin_choice": 2, "cell": {"a": 9.471}, "sites": [["Sr", "8a", 0.125, 0.125, 0.125], ["In", "16d", 0.5, 0.5, 0.5], ["O", "32e", 0.2681, 0.2681, 0.2681]], "relaxed_in": "r²SCAN", "starting_structure": "a calculated one from the Alexandria database"}, "ground_state": {"method": "r²SCAN", "program": "dft", "energy_above_hull_meV_per_atom": 60, "magnetic_order": "none"}, "notes_on_the_results": {"notes": ["The conductivity would be 8% higher without four-phonon scattering, and 1% lower in the relaxation-time approximation.", "Our own correction for the longest sound waves, which phono3py's mesh samples poorly, gives 12% of the conductivity.", "The grains' walls are taken to scatter every phonon. The conductivity in grains includes 0.58 W/(m K) of tunnelling, which was calculated again with the walls' scattering added to the modes' widths.", "Tunnelling isn't calculated again for the mean values without four-phonon scattering and with one isotope of each element, but is held at 0.64 W/(m K).", "By the fitted force constants, the lowest optical mode at Γ is 98 cm⁻¹, with 92% of its kinetic energy on In; and the lowest mode of the waves that double the cell, at L, is 50 cm⁻¹, moving the atoms mostly across the wavevector, with 66% of its kinetic energy on In, 18% on O and 16% on Sr. A mode can be low because its atoms are heavy, so these shares needn't show which atom is held most loosely.", "At 600 K its phonons are strongly damped. Heat then also shifts their frequencies, which is left out, and can change the value by a third or more.", "A separate calculation of its harmonic spectrum, by frozen waves, found no imaginary mode at its own wavevectors.", "The remaining notes are on the crystal's structure and ground state.", "The crystal lies 60 meV per atom above another structure of this formula, a measured one (COD 2002261) in space group Pnma."]}, "run_times": {"this_property": ["Drawing of randomly displaced supercells: 1 s on 4 vCPUs (AMD EPYC).", "r²SCAN single point, 16 runs: from 13 s (42 atoms, 4 k-points) to 19 s (42 atoms, 2×2×2 k-mesh) on 4 vCPUs (AMD EPYC), summing to 4.5 min.", "r²SCAN single point, 32 runs: from 10 s (42 atoms, 12 k-points) to 23 s (70 atoms, 12 k-points) on 16 vCPUs, summing to 7.1 min.", "r²SCAN DFPT permittivity and Born charges with their ground state (14 atoms, 4×4×4 k-mesh, further k-points of its own for the field's response): 14 s on 16 vCPUs (AMD EPYC).", "phono3py and FourPhonon, phonon Boltzmann transport with three-phonon scattering and randomly sampled four-phonon processes, after a fit of force constants to given forces (14 atoms, 729 three-phonon q-points): 87 s on 16 vCPUs (Intel Xeon).", "Together these used 2.7 vCPU-hours."]}}